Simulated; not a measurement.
{"formula": "Cu2Mn2O7", "space_group": "C2/c", "property": "relaxed structure and formation energy", "method": {"name": "r²SCAN+U (U = 1.7 eV on Mn)", "program": "dft", "known_error": "On oxides and halides with a U in our tests, it missed measured formation enthalpies by 0.03 eV per atom and volumes by 1% on average. Its competing phases and elements may have used any of our builds. Put on one zero, their energies agreed within 0.13 meV per atom in nine of ten, but about one magnetic run in fifty ended in another state."}, "notes": ["The hull is built from a list of measured and predicted phases of these elements, in the same method. Most of those were relaxed by a learned potential and then loosely by DFT, which in a few left the potential's cell as it was.", "The energies of the metals with a U, and of O₂, F₂ and Cl₂, each have a shift that is fitted to measured formation enthalpies.", "A label such as O1 counts that element's sites, in the structure's order.", "The formation energy is relative to fcc Cu, Mn's fitted energy and O₂'s fitted energy.", "r²SCAN binds monovalent Cu in oxides too weakly against divalent Cu and the metal, by about 0.1 eV for each Cu atom in our test against measurement. So it makes Cu₂O unstable against CuO and Cu, though the real one is stable.", "Its gap is called direct or indirect in the zone of the magnetic cell, which is twice as large as the crystal's primitive cell and folds its bands.", "r²SCAN+U can choose the wrong magnetic order, or give one to a crystal that really has none."], "caution": "Some of these results are doubtful; see the notes after them.", "structure": {"cell": {"a": 7.21, "b": 8.093, "c": 9.906, "beta": 110.75}, "sites": [["Cu", "8f", 0.2058, 0.0705, 0.4905], ["Mn", "8f", 0.2444, 0.26, 0.7948], ["O", "4e", 0, 0.6757, 0.25], ["O", "8f", 0.1262, 0.0829, 0.1057], ["O", "8f", 0.2146, 0.2558, 0.3655], ["O", "8f", 0.2946, 0.0871, 0.8864]], "relaxed_in": "r²SCAN+U (U = 1.7 eV on Mn)", "before_relaxation": {"source": "a guess, made by putting other elements into another crystal's structure, and relaxing or resizing it with learned potentials", "space_group": "C2/c", "cell": {"a": 7.647, "b": 7.922, "c": 9.954, "beta": 109.8}, "sites": [["Cu", "8f", 0.1826, 0.0731, 0.4834], ["Mn", "8f", 0.2234, 0.2727, 0.7888], ["O", "4e", 0, 0.6415, 0.25], ["O", "8f", 0.1238, 0.0923, 0.1023], ["O", "8f", 0.2323, 0.2558, 0.3678], ["O", "8f", 0.2423, 0.0877, 0.8661]]}}, "values": {"formation_energy_eV_per_atom": -1.088, "energy_above_hull_meV_per_atom": 233, "band_gap_eV": 0.59, "gap_is_direct": true, "least_direct_gap_eV": 0.59, "density_g_per_cm3": 4.29, "volume_Å3_per_atom": 12.29, "magnetic_order": "antiferromagnetic", "kind_of_order_is_decided_in_this_method": true, "net_moment_μB_per_formula_unit": 0.0, "dimensions_of_bonding": 3, "is_polar": false, "nearest_neighbours_Å": {"Mn–O": 1.64, "Cu–O": 1.89}, "neighbours": {"Cu": "5 O (4 at 1.89 to 1.96 and 1 at 2.24 Å) [distorted CuO₅ trigonal bipyramid]", "Mn": "4 O at 1.64 to 1.74 Å [MnO₄ tetrahedron, angles 103 to 114°]", "O1": "2 Mn at 1.74 Å (145° apart)", "O2": "1 Mn at 1.68 Å and 2 Cu at 1.91 and 2.24 Å", "O3": "1 Mn at 1.72 Å and 2 Cu at 1.94 and 1.96 Å", "O4": "1 Mn at 1.64 Å and 1 Cu at 1.89 Å (Mn–O–Cu 146°)"}, "shortest_distances_of_other_pairs_Å": {"Cu–Cu": 2.97, "Cu–Mn": 3.23, "Mn–Mn": 3.32}, "lowest_mixture_of_other_formulas": [{"formula": "MnO2", "space_group": "P4_2/mnm", "share_of_atoms": 0.545, "formation_energy_eV_per_atom": -1.836, "structure_is_from": "the Materials Project"}, {"formula": "Cu3O4", "space_group": "P2_1/c", "share_of_atoms": 0.424, "formation_energy_eV_per_atom": -0.753, "structure_is_by_analogy": true}, {"formula": "O2", "share_of_atoms": 0.03}], "energy_above_that_mixture_meV_per_atom": 233}, "notes_on_the_results": {"notes": ["DFT reaches this structure both by itself and after a learned potential has taken the relaxation's first steps. No distortion of lower symmetry was looked for, except any that an order of spins or orbitals brings, so the crystal may be unstable against one.", "Through its 5 O, Cu shares edges with 2 Cu, and corners with 5 Mn. Through its 4 O, Mn shares corners with 5 Cu and 1 Mn (Mn–O–Mn 145°).", "Another structure of this formula, one built by analogy in space group Fdd2, lies 2 meV per atom below the crystal, which counts as a tie, and its volume is about 4% smaller.", "Occupations of the d shells' natural orbitals, out of 1 for each spin, with U = 1.7 eV on Mn: Mn, majority 0.97, 0.96, 0.51 × 2, 0.45 and minority 0.39, 0.38, 0.36, 0.28, 0.27.", "The electrons with a U may settle in several states, and this is the lowest that a search found in this cell.", "The crystal has moments on Cu, which has no U, and in our tests on such compounds the gap in r²SCAN+U was typically a third of HSE06's."]}, "run_times": {"relaxation_and_ground_state": ["The learned potential PET-OMat, first guess at the structure, which DFT may not use (22 atoms): 11 s on 4 vCPUs (AMD EPYC).", "r²SCAN+U single point, 3 runs (22 atoms): from 9 s (45 k-points, light settings) to 25 s (30 k-points, spin-polarised) on 4 vCPUs (AMD EPYC), summing to 56 s.", "r²SCAN+U single point, 55 runs (spin-polarised): from 7 s (22 atoms, 45 k-points, light settings) to 31 s (44 atoms, 72 k-points) on 16 vCPUs (AMD EPYC), summing to 14 min.", "r²SCAN+U search for the lowest filling of the orbitals, 3 runs (spin-polarised, light settings): from 32 s to 87 s (both of those: 22 atoms, 9 k-points) on 4 vCPUs (AMD EPYC), summing to 2.5 min.", "r²SCAN+U single point, 6 runs (22 atoms, 30 k-points, spin-polarised): 65 s to 6.1 min each on 4 vCPUs (AMD EPYC), summing to 12 min.", "r²SCAN+U single point, 9 runs (spin-polarised, light settings): from 16 s to 42 s (both of those: 22 atoms, 45 k-points) on 16 vCPUs (AMD EPYC), summing to 4.4 min.", "r²SCAN+U relaxation, 5 runs (spin-polarised): from 11 s (22 atoms, 45 k-points, 2 steps) to 49 s (22 atoms, 72 k-points, 8 steps) on 16 vCPUs (AMD EPYC), summing to 2.8 min.", "r²SCAN+U single point with band energies, 2 runs (44 atoms, 72 k-points, spin-polarised): 50 s (bands at 39 k-points) and 88 s (bands at 107 k-points) on 16 vCPUs (AMD EPYC).", "Together these used 7.2 vCPU-hours."]}}